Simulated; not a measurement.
{"formula": "AuAlTe2", "space_group": "Ibam", "property": "point defect", "of": {"defect": "interstitial H"}, "method": {"name": "DD-RSH-CAM supercell at one k-point, with the atoms held where r²SCAN+rVV10 left them after a search in PBEsol, and corrected for its size", "program": "VASP 6.6.1, with our DFT code for the band gap and the permittivities, and pydefect 0.10.1 for the correction", "known_error": "Hydrogen's levels were 0.13 eV from measured ones on average in eight semiconductors."}, "notes": ["Charges from +1 to −1 were calculated, in a supercell of 48 atoms whose images lie 11.9 Å apart. There, at one mean-value k-point, away from Γ, VASP relaxed eleven defect structures with PBEsol, and then, with r²SCAN+rVV10, the best at each charge that the defect held. A relaxation stops, often at its first step in the second functional, once it is predicted to gain under 4 meV more in the first or 8 meV in the second, and that gain is counted. One that runs out of steps may have up to 50 meV left. The size correction (after Kumagai and Oba) uses a static permittivity of 7.5 to 11.1 by axis.", "Only its likeliest places were calculated, so a lower one may have been missed. Only the nearest neighbours are listed, so longer bonds may be left out.", "The remaining notes are on the crystal's structure and ground state.", "Without spin–orbit coupling, a narrow gap in r²SCAN+rVV10 of a compound of Sb, Te, Hg or Tl can be too wide as well as too narrow."], "caution": "The crystal's structure or ground state is in some doubt; see the notes after the results.", "values": {"host_band_gap_eV": 1.61, "stable_charges": [1, 0, -1], "transition_levels": [{"charges": "+1/0", "above_valence_band_eV": 1.01, "below_conduction_band_eV": 0.6}, {"charges": "0/-1", "above_valence_band_eV": 1.46, "below_conduction_band_eV": 0.15}]}, "structure": {"cell": {"a": 7.119, "b": 9.928, "c": 6.623}, "sites": [["Au", "4c", 0, 0, 0], ["Al", "4b", 0.5, 0, 0.25], ["Te", "8j", 0.2004, 0.3496, 0]], "relaxed_in": "r²SCAN+rVV10", "starting_structure": "a calculated one from the Open Quantum Materials Database"}, "ground_state": {"method": "r²SCAN+rVV10", "program": "our DFT code", "energy_above_hull_meV_per_atom": 7, "magnetic_order": "none"}, "notes_on_the_results": {"notes": ["VASP then ran DD-RSH-CAM on three of the defect's structures and on the perfect cell, with the atoms held. Those are the states that were stable in r²SCAN or might become so, and the hybrid hasn't tested any other charge. The valence-band top is the perfect cell's highest level, moved by r²SCAN's step from its k-point to the true top, and the gap of 1.6 eV is DD-RSH-CAM's by our DFT code. These values leave out spin–orbit coupling, which narrows the ground state's gap by 0.08 eV. DD-RSH-CAM's share of exact exchange falls from 100% at short range to 12% at long range, which is the inverse of the crystal's electronic permittivity, and is half way between at 0.4 Å. Where a band edge is made of d levels whose shell isn't full, DD-RSH-CAM's gap can be far too wide: by 1 to 3 eV in the monoxides from MnO to NiO (Liu et al., 2020, J. Phys.: Condens. Matter 32, 015502). In our tests it is 0.7 eV too wide in TiO₂, whose shell is empty, and in LiCoO₂, whose cobalt has no moment, it is 6.5 eV where HSE06 gives 4.2.", "As the Fermi level rises through the gap, the defect's charge goes from +1 to 0, then −1. (+1/0) lies 1.01 eV above the valence-band top and 0.60 eV below the conduction-band bottom. (0/−1) lies 1.46 eV above the valence-band top and 0.15 eV below the conduction-band bottom.", "Counting from the valence-band top, the study from r²SCAN+rVV10's energies, in HSE06's gap of 1.4 eV, has (+1/0) at 1.01 eV. That puts (+1/0) 0.39 eV below HSE06's conduction-band bottom.", "At a charge of +1, it has 2 Au at 1.77 Å. At a charge of 0, with one unpaired electron and 46% of the atoms' spin on two Au and one H, it has 2 Au at 1.77 Å. At a charge of −1, it has 2 Au at 1.76 Å.", "The remaining notes are on the crystal's structure and ground state.", "Learned potentials relaxed some other structures of this formula and put them higher, and DFT didn't calculate them, so one may still be lower."]}, "run_times": {"this_property": ["Our DFT code, r²SCAN DFPT permittivity and Born charges with their ground state (8 atoms, 5×5×5 k-mesh, 7×7×7 k-mesh for the density and further k-points of its own for the field's response): 47 s on 16 vCPUs (AMD EPYC).", "Our DFT code, RPA@r²SCAN dielectric matrix at one q-point with its ground state (8 atoms, 4 k-points, 976 empty bands, 150 eV screening cutoff): 47 s on 16 vCPUs (Intel Xeon).", "Our DFT code, DD-RSH-CAM single point (8 atoms, 4×4×4 k-mesh): 57 s on 16 vCPUs (AMD EPYC).", "Our DFT code, r²SCAN single point, 2 runs (8 atoms): 8 s (48 k-points) and 13 s (192 k-points) on 4 vCPUs (AMD EPYC).", "Our DFT code, r²SCAN single point with band energies, 2 runs (8 atoms, 48 k-points): 8 s (bands at 4 k-points) and 14 s (bands at 70 k-points) on 4 vCPUs (AMD EPYC).", "Our DFT code, HSE06 single point (8 atoms, 4×4×4 k-mesh): 38 s on 16 vCPUs (AMD EPYC).", "Our DFT code, r²SCAN single point with band energies (8 atoms, 75 k-points, bands at 4 k-points): 8 s on 4 vCPUs (AMD EPYC).", "Our DFT code, r²SCAN DFPT Γ-point phonons, permittivity and Born charges with their ground state (8 atoms, 5×5×5 k-mesh, 7×7×7 k-mesh for the density and further k-points of its own for the field's response): 79 s on 16 vCPUs (AMD EPYC).", "pydefect, finite-size charge corrections, 16 runs: 2 to 7 s each on 4 vCPUs, summing to 44 s.", "Its runs, timed or not, include those on the perfect crystal, and the semilocal search for the defect's structures."]}}